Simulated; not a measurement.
{"formula": "K2PtU3O12", "space_group": "R-3m", "property": "band gap", "method": {"name": "HSE06, without phonons or spin–orbit coupling, but for the values that name the coupling", "program": "dft", "known_error": "In our three tests on gaps that end in an empty f level, HSE06 without spin–orbit coupling lay 0 to 1.1 eV above the measured optical gap."}, "notes": ["If this gap lies between the filled and the empty d levels of Pt, excitations within that shell can absorb light far below it.", "The change that spin–orbit coupling makes to the gap is from HSE06 made self-consistent with it.", "Coordinates of k are in the reciprocal axes of the conventional cell."], "values": {"band_gap_eV": 2.98, "gap_type": "direct", "valence_top_at": "zone-boundary point k = (0, 0, 1.5)", "conduction_bottom_at": "zone-boundary point k = (0, 0, 1.5)", "least_direct_gap_eV": 2.98, "band_gap_with_spin_orbit_eV": 2.77, "least_direct_gap_with_spin_orbit_eV": 2.77}, "structure": {"cell": {"a": 7.882, "c": 17.933}, "sites": [["K", "6c", 0, 0, 0.3443], ["Pt", "3a", 0, 0, 0], ["U", "9d", 0.5, 0, 0.5], ["O", "18h", 0.1212, 0.8788, 0.9394], ["O", "18h", 0.124, 0.876, 0.1968]], "relaxed_in": "r²SCAN", "starting_structure": "a calculated one from the Alexandria database"}, "ground_state": {"method": "r²SCAN", "program": "dft", "energy_above_hull_meV_per_atom": 73, "band_gap_eV": 1.45, "band_gap_with_spin_orbit_eV": 1.24, "magnetic_order": "none"}, "run_times": {"this_property": ["HSE06 single point (18 atoms, 4×4×4 k-mesh): 81 s on 16 vCPUs (Intel Xeon).", "HSE06 single point with band energies (18 atoms, 16 k-points, bands at 1 k-point): 21 s on 16 vCPUs (Intel Xeon).", "HSE06+SOC single point with band energies (18 atoms, 16 k-points, bands at 1 k-point): 3.0 min on 32 vCPUs (Intel Xeon).", "Together these used 2.0 vCPU-hours."]}}